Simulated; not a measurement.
{"formula": "CaB12Cl12", "space_group": "C2/c", "property": "relaxed structure and formation energy", "method": {"name": "r²SCAN+rVV10", "program": "dft", "known_error": "On layered crystals in our tests, it missed measured formation enthalpies by 0.08 eV per atom and volumes by 1.9% on average. Its competing phases and elements may have used any of our builds. Put on one zero, their energies agreed within 0.13 meV per atom in nine of ten, but about one magnetic run in fifty ended in another state."}, "notes": ["A learned potential took the relaxation's first steps, and DFT finished it. No distortion of lower symmetry was looked for, except any that an order of spins or orbitals brings, so the crystal may be unstable against one.", "The hull is built from a list of measured and predicted phases of these elements, in the same method. Most of those were relaxed by a learned potential and then loosely by DFT, which in a few left the potential's cell as it was.", "A label such as B1 counts that element's sites, in the structure's order.", "The formation energy is relative to fcc Ca, α-rhombohedral B and Cl₂ molecules.", "The gap in r²SCAN+rVV10 is typically 20 to 30% too narrow, by our tests."], "structure": {"cell": {"a": 8.547, "b": 15.82, "c": 14.619, "beta": 91.67}, "sites": [["Ca", "4e", 0, 0.1752, 0.25], ["B", "8f", 0.0312, 0.1611, 0.8658], ["B", "8f", 0.0673, 0.0703, 0.7968], ["B", "8f", 0.0687, 0.2522, 0.7967], ["B", "8f", 0.126, 0.2167, 0.6876], ["B", "8f", 0.1291, 0.1045, 0.6867], ["B", "8f", 0.1876, 0.1611, 0.7882], ["Cl", "8f", 0.0699, 0.1611, 0.9858], ["Cl", "8f", 0.1164, 0.3321, 0.1647], ["Cl", "8f", 0.1357, 0.0284, 0.3448], ["Cl", "8f", 0.1543, 0.348, 0.8399], ["Cl", "8f", 0.2363, 0.2251, 0.3795], ["Cl", "8f", 0.239, 0.4528, 0.3811]], "relaxed_in": "r²SCAN+rVV10", "before_relaxation": {"source": "a guess, made by putting other elements into another crystal's structure, and relaxing or resizing it with learned potentials", "space_group": "Cc", "cell": {"a": 8.671, "b": 15.891, "c": 15.175, "beta": 91.84}, "sites": [["Ca", "4a", 0, 0.1735, 0], ["B", "4a", 0.0258, 0.1633, 0.6152], ["B", "4a", 0.0612, 0.2544, 0.5486], ["B", "4a", 0.0622, 0.0731, 0.5483], ["B", "4a", 0.1182, 0.2194, 0.4433], ["B", "4a", 0.1217, 0.1078, 0.4423], ["B", "4a", 0.1793, 0.1642, 0.5403], ["B", "4a", 0.31, 0.3373, 0.9661], ["B", "4a", 0.3688, 0.3934, 0.0638], ["B", "4a", 0.3697, 0.2819, 0.0633], ["B", "4a", 0.4255, 0.2463, 0.9582], ["B", "4a", 0.4294, 0.4272, 0.9578], ["B", "4a", 0.4634, 0.3365, 0.8911], ["Cl", "4a", 0.0623, 0.1634, 0.731], ["Cl", "4a", 0.1152, 0.3311, 0.9224], ["Cl", "4a", 0.1306, 0.0258, 0.0934], ["Cl", "4a", 0.1438, 0.3495, 0.5916], ["Cl", "4a", 0.2312, 0.2245, 0.1267], ["Cl", "4a", 0.2382, 0.451, 0.1281], ["Cl", "4a", 0.2529, 0.0508, 0.3777], ["Cl", "4a", 0.2561, 0.2774, 0.3799], ["Cl", "4a", 0.3374, 0.1518, 0.9159], ["Cl", "4a", 0.3633, 0.474, 0.4117], ["Cl", "4a", 0.3743, 0.1723, 0.5834], ["Cl", "4a", 0.4266, 0.3363, 0.7754]]}}, "values": {"formation_energy_eV_per_atom": -1.047, "energy_above_hull_meV_per_atom": 0, "cohesive_energy_eV_per_atom": 4.79, "band_gap_eV": 3.43, "gap_is_direct": false, "least_direct_gap_eV": 3.49, "density_g_per_cm3": 2.0, "volume_Å3_per_atom": 19.76, "magnetic_order": "none", "dimensions_of_bonding": 2, "is_polar": false, "nearest_neighbours_Å": {"B–B": 1.76, "B–Cl": 1.77, "Ca–Cl": 2.84}, "neighbours": {"Ca": "8 Cl at 2.84 to 3.29 Å [2 more Cl at 3.93 Å]", "B1, B2, B3, B4, B5 and B6": "5 B at 1.76 to 1.79 Å and 1 Cl at 1.77 to 1.81 Å", "Cl1 and Cl6": "1 B at 1.77 to 1.78 Å", "Cl2, Cl3 and Cl5": "1 B at 1.80 to 1.81 Å and 1 Ca at 2.84 to 2.96 Å", "Cl4": "1 B at 1.79 Å and 1 Ca at 3.29 Å"}, "lowest_mixture_of_other_formulas": [{"formula": "BCl3", "space_group": "P6_3/m", "share_of_atoms": 0.533, "formation_energy_eV_per_atom": -1.172, "structure_is_from": "the Materials Project"}, {"formula": "B", "share_of_atoms": 0.347}, {"formula": "CaCl2", "space_group": "Pbca", "share_of_atoms": 0.12, "formation_energy_eV_per_atom": -2.808, "structure_is_by_analogy": true}], "energy_above_that_mixture_meV_per_atom": -85}, "notes_on_the_results": {"notes": ["The crystal's relaxation began in space group Cc with 50 atoms in the primitive cell, and ended within 0.03 Å of the higher symmetry of space group C2/c.", "The strongest bonds, judged by their lengths, form layers, and the shortest contact between those is Cl–Cl at 3.42 Å.", "No other structure of this formula was found to lie lower.", "No moments survive from a start with parallel spins.", "The band gap is indirect, from a point near k = (0.04, 0, 0.35) to Γ. At their nearest, the two edges' k-points lie 0.15 Å⁻¹ apart. The least direct gap lies at a point near k = (0.03, 0, 0.16). Here k is in the reciprocal axes of the conventional cell."]}, "run_times": {"relaxation_and_ground_state": ["The learned potential PET-MAD, first guess at the structure, which DFT may not use (50 atoms): 38 s on 4 vCPUs (Intel Xeon).", "r²SCAN+rVV10 single point (50 atoms, 12 k-points, spin-polarised): 26 s on 16 vCPUs (Intel Xeon).", "r²SCAN+rVV10 relaxation, 2 runs (50 atoms): 20 s (48 k-points, 2 steps) and 75 s (12 k-points, 8 steps) on 16 vCPUs.", "r²SCAN+rVV10 single point with band energies, 3 runs (50 atoms, 12 k-points): from 13 s (bands at 10 k-points) to 64 s (bands at 40 k-points) on 16 vCPUs, summing to 2.1 min.", "Together these used 68 vCPU-minutes."]}}